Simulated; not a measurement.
{"material": "amorphous Si₆₃Al₁₆B₁₄Zr₇ oxide", "nominal_atomic_percent": {"Al": 5.61, "B": 4.91, "O": 64.91, "Si": 22.11, "Zr": 2.46}, "how_its_cells_were_made": "The learned potential PET-MAD-S 1.6 cooled 6 melts of about 99 atoms (starting temperature 4000 to 4500 K) at 110 to 120 K/ps, with its pressure corrected to DFT's, to 45% of their starting temperature, and then to 300 K in a few ps. VASP, in r²SCAN+rVV10 without spin, then relaxed each glass's atoms and volume at 0 K. Springs kept the hot anions from pairing. So fast a quench leaves more disorder than a real glass has, and the composition may really crystallise or unmix.", "cell": "Number 1 of 6. One cell's values scatter about the glass's.", "atoms_in_the_cell": {"Al": 5, "B": 5, "O": 65, "Si": 22, "Zr": 3}, "structure": {"method": "A learned potential's quench, last relaxed in r²SCAN+rVV10 by our DFT code.", "cubic_cell_side_angstrom": 11.018, "positions_angstrom": {"Al": [[1.75, 9.29, 4.39], [5.04, 2.65, 9.63], [3.49, 3.32, 6.75], [7.35, 8.5, 10.07], [0.85, 3.1, 5.15]], "B": [[2.72, 10.06, 8.59], [0.94, 6.3, 7.94], [9.48, 1.63, 6.13], [3.63, 5.68, 3.25], [0.44, 10.82, 8.85]], "O": [[8.88, 8.58, 9.28], [1.26, 5.33, 8.84], [10.4, 5.69, 10.67], [0.35, 4.01, 3.67], [6.95, 9.96, 10.94], [3.96, 6.93, 2.79], [9.82, 3.14, 10.04], [6.66, 4.89, 4.15], [7.7, 6.54, 2.45], [7.51, 7.11, 5.06], [1.79, 6.29, 6.85], [7.59, 7.1, 10.99], [3.82, 3.15, 8.47], [2.56, 8.96, 9.4], [5.93, 2.98, 1.92], [4.34, 3.63, 10.97], [3.93, 1.76, 5.72], [7.81, 0.62, 9.11], [1.62, 1.8, 4.2], [11.01, 6.17, 2.1], [2.73, 8.06, 5.26], [10.24, 2.44, 5.34], [3.92, 4.53, 2.56], [7.64, 1.49, 0.49], [3.68, 6.61, 9.76], [6.41, 2.51, 5.04], [1.85, 3.53, 6.42], [9.1, 8.39, 6.73], [5.53, 10.95, 4.89], [10.89, 1.9, 1.05], [1.79, 0.04, 8.65], [9.32, 5.45, 4.11], [5.89, 8.12, 9.17], [6.12, 1.11, 7.19], [8.21, 4.63, 0.57], [4.77, 4.26, 6.07], [1.39, 2.59, 10.02], [4.86, 9.4, 2.89], [6.7, 3.06, 8.74], [1.41, 7.36, 0.09], [2.23, 8.99, 2.76], [2.99, 5.54, 4.46], [3.78, 10.11, 7.72], [2.78, 10.54, 5.08], [6.46, 9.03, 6.33], [1.77, 4.88, 0.62], [3.76, 8.45, 0.67], [10.95, 7.18, 8.11], [6.51, 0.54, 2.58], [4.41, 7.24, 7.26], [10.92, 9.78, 8.16], [3.93, 0.91, 3.18], [5.45, 1.08, 10.15], [5.79, 5.48, 1.0], [7.28, 4.55, 6.65], [9.47, 0.28, 5.96], [0.13, 9.47, 4.87], [8.41, 2.5, 2.77], [10.71, 0.65, 9.64], [8.45, 9.48, 4.51], [5.8, 5.47, 8.72], [8.46, 5.05, 8.96], [10.05, 0.26, 3.37], [8.65, 2.17, 7.1], [0.64, 6.55, 4.56]], "Si": [[7.14, 1.92, 1.96], [2.84, 7.84, 10.5], [7.09, 4.65, 8.25], [10.84, 5.57, 3.57], [7.87, 8.54, 5.71], [6.24, 4.1, 5.47], [5.22, 10.92, 3.25], [9.94, 8.48, 8.12], [4.99, 6.91, 8.74], [4.98, 4.16, 1.38], [2.07, 6.57, 5.32], [7.42, 1.67, 8.0], [7.82, 6.01, 3.95], [3.65, 8.44, 2.28], [10.96, 2.04, 10.45], [6.91, 0.44, 10.48], [2.96, 1.0, 4.49], [9.25, 4.62, 10.33], [9.82, 10.33, 4.66], [5.56, 1.32, 5.71], [0.64, 6.03, 0.61], [7.33, 5.97, 0.99]], "Zr": [[4.48, 8.97, 6.33], [2.43, 4.19, 9.89], [10.32, 2.11, 2.9]]}}, "density": {"method": "The volume that VASP's r²SCAN+rVV10 gave after the learned potential's quench.", "known_error": "It was 4% from the measured density (root mean square) in 45 oxide glasses and dense films.", "g_per_cm3": 2.63}, "thermal_conductivity": {"method": "Calculated by the harmonic theory of Allen and Feldman, in r²SCAN+rVV10 without spin, by our plane-wave PAW DFT code. That relaxed the cell's atoms again at its volume, to 0.003 eV/Å, and found its force constants by perturbation theory, at 500 eV and Γ. They were interpolated to 4×4×4 wavevectors, with the long-ranged forces of the Born charges. A mode's diffusivity sums its couplings to the others by the heat flux, and we gave that sum's delta function a Gaussian's standard deviation of 1.5 meV, which is four spacings of the lower half of the modes. The modes have Bose–Einstein statistics, and the structure is frozen at every temperature. Anharmonicity, the long free paths of sound waves, any electrons' heat and a film's interfaces are left out.", "known_error": "It usually reads low, and it failed its check on films. For about 55 bulk oxide glasses at room temperature, it gave a median 0.8 of the measured value, and 0.65 to 1.1 for eight in ten. About a quarter of those were measured as diffusivities, which we multiplied by our own heat capacities. For 19 oxide and nitride films the median was 0.8 too, but that range was 0.5 to 1.6, and it predicted the changes between one laboratory's films no better than assuming none. In–Zn and In–Ga–Zn oxides read 0.45 to 0.75, and no oxide of Hf or Zr could be checked. Other temperatures are nearly unchecked, and the cold values can be much lower still, as Si₃N₄'s was at 100 K.", "at_300_k_w_per_m_k": 0.865, "along_x_y_and_z_at_300_k_w_per_m_k": [0.864, 0.85, 0.882], "by_temperature_w_per_m_k": {"100 K": 0.441, "150 K": 0.605, "200 K": 0.719, "250 K": 0.802, "300 K": 0.865, "400 K": 0.952, "500 K": 1.01, "600 K": 1.04}}, "dielectric_response": {"method": "Perturbation theory in r²SCAN+rVV10 by our DFT code, on a shifted 2×2×2 mesh, with the ions' part from the harmonic modes at Γ. One soft mode can dominate that part in a cell.", "known_error": "These weren't themselves checked against measurements. In 356 oxide cells both constants were a median 2% above those of a method in VASP, whose static constant erred by about 25% against measured oxides. That one was 1.6 to 1.8 times too high for five of nine films with much La or Zr, and only 0.4 to 0.6 of the four highest measured constants, those of Nb₂O₅, SrTa₂O₆, LaLuO₃ and a bismuth borate.", "electronic_dielectric_constant": 2.45, "static_dielectric_constant": 5.17, "mean_born_charges_e": {"Al": 2.66, "B": 2.42, "O": -1.71, "Si": 3.31, "Zr": 4.28}}, "run_times": ["r²SCAN+rVV10 relaxation, perturbation theory with a field and Allen–Feldman sums in our DFT code (100 atoms): 425 s on 16 vCPUs (AMD EPYC)."]}